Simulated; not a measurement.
{"formula": "C3H7NO5", "space_group": "P2_1/c", "property": "electric field gradients and quadrupole couplings", "method": {"name": "r²SCAN+rVV10", "program": "dft", "known_error": "In our tests on 74 crystals, 83 quadrupole couplings of various elements lay typically 10% from the measured ones, and within 25% four times in five, though small ones can be far off."}, "notes": ["The gradients are for atoms at rest. Vzz is the tensor's principal value of largest size. A coupling is the size of eQVzz/h, for the isotope's tabulated quadrupole moment Q (Stone, IAEA, INDC(NDS)-0833, 2021). A site's number counts its element's sites in the structure's order.", "Our tests had no ²H, and no ¹⁴N in a molecule. Where water or a CH₃, NH₃ or NH₄ group turns, a measured coupling is an average, and can be far smaller.", "The remaining notes are on the crystal's structure and ground state.", "The gap in r²SCAN+rVV10 is typically 20 to 30% too narrow, by our tests."], "caution": "Some of these results are doubtful; see the notes after them.", "structure": {"cell": {"a": 4.078, "b": 9.04, "c": 14.17, "beta": 95.92}, "sites": [["C", "4e", -0.012, 0.2078, 0.3547], ["C", "4e", 0.1812, 0.1499, 0.844], ["C", "4e", 0.1992, 0.0689, 0.3428], ["H", "4e", 0.1337, 0.609, 0.0326], ["H", "4e", 0.2042, 0.7056, 0.2057], ["H", "4e", 0.1962, 0.2041, 0.0344], ["H", "4e", 0.2966, 0.1932, 0.1534], ["H", "4e", 0.4649, 0.6144, 0.4201], ["H", "4e", 0.4522, 0.0516, 0.7521], ["H", "4e", 0.5162, 0.1981, 0.5875], ["O", "4e", 0.152, 0.7086, 0.0591], ["O", "4e", 0.2255, 0.5229, 0.9086], ["O", "4e", 0.2205, 0.0578, 0.9072], ["O", "4e", 0.2873, 0.1399, 0.7605], ["O", "4e", 0.3188, 0.0591, 0.2641], ["N", "4e", 0.385, 0.2042, 0.0885]], "relaxed_in": "r²SCAN+rVV10", "starting_structure": "a measured one from the Crystallography Open Database"}, "values": {"sites": {"C1": {"Vzz_1e21_V_per_m2": 3.12, "asymmetry": 0.27}, "C2": {"Vzz_1e21_V_per_m2": 3.74, "asymmetry": 0.67}, "C3": {"Vzz_1e21_V_per_m2": 3.66, "asymmetry": 0.24}, "H1": {"Vzz_1e21_V_per_m2": 3.69, "asymmetry": 0.13, "isotope": "2H", "quadrupole_coupling_size_MHz": 0.255, "highest_NQR_line_MHz": 0.2}, "H2": {"Vzz_1e21_V_per_m2": 2.54, "asymmetry": 0.07, "isotope": "2H", "quadrupole_coupling_size_MHz": 0.176, "highest_NQR_line_MHz": 0.135}, "H3": {"Vzz_1e21_V_per_m2": 2.9, "asymmetry": 0.04, "isotope": "2H", "quadrupole_coupling_size_MHz": 0.2, "highest_NQR_line_MHz": 0.152}, "H4": {"Vzz_1e21_V_per_m2": 2.94, "asymmetry": 0.04, "isotope": "2H", "quadrupole_coupling_size_MHz": 0.203, "highest_NQR_line_MHz": 0.154}, "H5": {"Vzz_1e21_V_per_m2": 2.77, "asymmetry": 0.02, "isotope": "2H", "quadrupole_coupling_size_MHz": 0.191, "highest_NQR_line_MHz": 0.144}, "H6": {"Vzz_1e21_V_per_m2": 1.34, "asymmetry": 0.2, "isotope": "2H", "quadrupole_coupling_size_MHz": 0.093, "highest_NQR_line_MHz": 0.074}, "H7": {"Vzz_1e21_V_per_m2": 2.72, "asymmetry": 0.0, "isotope": "2H", "quadrupole_coupling_size_MHz": 0.188, "highest_NQR_line_MHz": 0.141}, "O1": {"Vzz_1e21_V_per_m2": 16.1, "asymmetry": 0.98, "isotope": "17O", "quadrupole_coupling_size_MHz": 9.96, "highest_NQR_line_MHz": 2.64}, "O2": {"Vzz_1e21_V_per_m2": -12.0, "asymmetry": 0.51, "isotope": "17O", "quadrupole_coupling_size_MHz": 7.46, "highest_NQR_line_MHz": 2.14}, "O3": {"Vzz_1e21_V_per_m2": -13.8, "asymmetry": 0.22, "isotope": "17O", "quadrupole_coupling_size_MHz": 8.53, "highest_NQR_line_MHz": 2.53}, "O4": {"Vzz_1e21_V_per_m2": 12.3, "asymmetry": 0.21, "isotope": "17O", "quadrupole_coupling_size_MHz": 7.63, "highest_NQR_line_MHz": 2.27}, "O5": {"Vzz_1e21_V_per_m2": 10.8, "asymmetry": 0.98, "isotope": "17O", "quadrupole_coupling_size_MHz": 6.66, "highest_NQR_line_MHz": 1.77}, "N": {"Vzz_1e21_V_per_m2": -0.25, "asymmetry": 0.85, "Vzz_axis": "at 38° to the line to its nearest atom, an H", "isotope": "14N", "quadrupole_coupling_size_MHz": 0.125, "highest_NQR_line_MHz": 0.121}}}, "ground_state": {"method": "r²SCAN+rVV10", "program": "dft", "energy_above_hull_meV_per_atom": 92, "magnetic_order": "none"}, "notes_on_the_results": {"notes": ["By Löwdin's projections, N's p orbital along the axis of Vzz holds 1.42 electrons, and the two across it 1.41 each on average. These counts move charge from anions to cations, so they compare only between sites with like neighbours, and to about 0.03 electron. In our tests an imbalance of under 0.2 electron followed the gradient poorly.", "Where the asymmetry is near 1, Vzz's sign and axis say little.", "The remaining notes are on the crystal's structure and ground state.", "Its volume ends 7% smaller than in the measured structure from which it began. The calculation leaves out thermal and zero-point expansion."]}, "run_times": {"this_property": ["r²SCAN+rVV10 single point with electric field gradients (64 atoms, 84 k-points): 21 s on 16 vCPUs (AMD EPYC).", "r²SCAN+rVV10 single point (64 atoms, 84 k-points): 30 s on 16 vCPUs (AMD EPYC).", "Together these used 14 vCPU-minutes."]}}